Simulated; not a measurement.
{"formula": "SmS", "space_group": "Fm-3m", "property": "the elastic constants, and the bulk, shear and Young's moduli, in a hybrid", "method": {"name": "small strains in a hybrid, starting from the crystal as relaxed in B3LYP", "program": "dft", "run_in": "B3LYP", "as_run": ["The DFT code strained the relaxed crystal in B3LYP. Its stresses aren't corrected for its coarse k-mesh, since r²SCAN may not hold this insulator's state."], "in_general": "The crystal is strained slightly along each independent direction, in the hybrid that relaxed it and its own magnetic order. Each cell's atoms are relaxed on a coarse k-mesh, and r²SCAN's change of stress on a fine one corrects for that, except in a magnetic or correlated insulator, or where a strain nearly closes r²SCAN's gap. The moduli are Hill's means at 0 K. The DFT code relaxes the crystal and each strained cell's atoms, and gives the stresses. Our own scripts combine them and fit the constants.", "caveats": ["Its ground states have the 4f electrons of Sm in the valence, without multiplets, so a moment is a spin moment alone. The real Sm²⁺ ion has no moment in its ground state, since its orbital moment cancels its spin. So the magnetic order here isn't real, though in our tests with r²SCAN+U it moved the gap by 0.5 eV."]}, "caution": "Some of these results are doubtful; see the notes after them.", "structure": {"cell": {"a": 6.071}, "sites": [["Sm", "4a", 0, 0, 0], ["S", "4b", 0.5, 0.5, 0.5]], "relaxed_in": "B3LYP", "starting_structure": "a measured one from the Crystallography Open Database"}, "values": {"bulk_modulus_in_GPa": 47, "shear_modulus_in_GPa": 34, "Young's_modulus_in_GPa": 81}, "notes_on_the_results": {"notes": ["The DFT code strained the relaxed crystal in B3LYP. Its stresses aren't corrected for its coarse k-mesh, since r²SCAN may not hold this insulator's state.", "Elastic constants in GPa (atoms relaxed under strains of about 1%, averaged over magnetic domains): C₁₁ = 108, C₁₂ = 15.7, C₄₄ = 27.0.", "A polycrystal, by Hill's mean: bulk modulus 46.6 GPa, shear modulus 33.5 GPa, Young's modulus 81.2 GPa, Poisson's ratio 0.21."]}, "run_times": {"this_calculation": ["B3LYP relaxation in a fixed cell for the elastic constants, 5 runs (2 atoms, 9×9×9 k-mesh, spin-polarised, 1 step): 39 s to 4.5 min each on 16 vCPUs (AMD EPYC), summing to 15 min."]}}